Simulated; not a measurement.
{"formula": "V6Al2C", "space_group": "Immm", "property": "electron–phonon coupling and superconductivity", "method": {"name": "An attempt at harmonic phonons and their coupling to the electrons by linear response in r²SCAN, without spin–orbit coupling, and then at the isotropic Eliashberg equations, with an assumed μ* of 0.13, the conventional value (arXiv:cond-mat/9604124), which we take at the phonons' root mean square energy", "program": "dft", "known_error": "In our tests on 39 superconductors it gave 0.3 to 5.5 times the measured transition temperature, and typically 1.3 times, on 20 its λ was typically 1.5 times the value inferred from experiment, and a few metals that hardly superconduct, or don't, got transitions of up to 12 K."}, "caution": "Some of these results are doubtful; see the notes after them.", "values": {"electron_phonon_coupling_lambda": null, "superconducting_temperature_K": null}, "structure": {"cell": {"a": 5.649, "b": 5.964, "c": 6.934}, "sites": [["V", "4i", 0, 0, 0.284], ["V", "8n", 0.2589, 0.2432, 0], ["Al", "4j", 0.5, 0, 0.2668], ["C", "2a", 0, 0, 0]], "relaxed_in": "r²SCAN", "starting_structure": "a calculated one from the Alexandria database"}, "ground_state": {"method": "r²SCAN", "program": "dft", "energy_above_hull_meV_per_atom": 90, "magnetic_order": "antiferromagnetic", "kind_of_order_is_decided_in_this_method": false}, "notes_on_the_results": {"notes": ["No value is given. The ground state has moments, which a run in PBEsol didn't keep, and this calculation is of the crystal without them.", "The run's numbers follow all the same. They may be far off.", "The DFT code relaxed the crystal again in r²SCAN, where its volume is 0.6% smaller. Linear response gave its harmonic phonons and their coupling to the electrons, on a mesh that stands for a supercell 13 Å wide. The electrons' smearing of 0.4 eV, with which the phonons were calculated, can hide a weak charge-density wave. For the sums over the Fermi surface, the phonons and their coupling were interpolated onto a much denser mesh.", "Coupling: λ = 0.33, with 0.44 states per eV per atom at r²SCAN's Fermi level. The phonons that couple have a logarithmic mean of 23.1 meV and a root mean square of 28.8 meV, so λ⟨ω²⟩ = 272 meV². That product goes inversely as the mass of the atoms that move, so it weighs light atoms most, and compares the strength of scattering only between crystals of like masses. The highest phonon is 90.7 meV.", "Phonons under 24.9 meV give half of λ. By wavevector, the 42% of the zone that couples most strongly gives half. The three lowest of the 27 branches give 27%. By the atoms that move, V gives 0.27, Al gives 0.05 and C gives 0.01.", "Transition: the isotropic Eliashberg equations give none down to 0.1 K with an assumed repulsion of μ* = 0.13, and 0.25 K with 0.10.", "The coupling makes the electrons 1 + λ = 1.33 times as heavy, and with that their heat capacity over the temperature is γ = 12.52 mJ/(mol K²) per formula unit. The bands alone give a plasma energy of E = 2.5 eV and a Fermi speed of v = 0.27 × 10⁶ m/s, in the mean over directions. With no isotropic transition, no gap, penetration depth or coherence length is given.", "With an eighth of the points on the mesh for the Fermi surface, λ comes out 1% lower. The full mesh's density of states is within 3% of the converged one. The phonons' own mesh wasn't refined. At q = (0, 0.5, 0.5) and q = (0.5, 0, 0.5) in the reciprocal axes of the cell that is given, where a distortion would double the primitive cell, the phonons are merely interpolated, so an instability there could be missed.", "The remaining notes are on the crystal's structure and ground state.", "The magnetic order is undecided, since the lowest states are too close to rank with confidence. DFT often gives a metal weak moments that the real one lacks, so this one's may not be real."]}, "run_times": {"this_property": ["r²SCAN single point, 2 runs (9 atoms): 9 s (96 k-points) and 28 s (9×9×9 k-mesh) on 4 vCPUs (Intel Xeon).", "r²SCAN relaxation (9 atoms, 7×7×7 k-mesh, 7 steps): 5 s on 16 vCPUs (AMD EPYC).", "r²SCAN DFPT electron–phonon coupling with its ground state, Boltzmann resistivity and Eliashberg equations (9 atoms, 432 k-points, 16-point q-mesh, 3,456-point fine k- and q-mesh): 70 min on 60 vCPUs (Intel Xeon).", "Together these used 70 vCPU-hours."]}}